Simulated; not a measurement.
{"formula": "VNiSi", "space_group": "P2_1/m", "property": "Bader charges", "method": {"name": "r²SCAN, with Bader's analysis of the density", "program": "our DFT code", "known_error": "In our tests on over 100 crystals, our DFT code's and VASP's mean charges of an element differed by 0.01 e in the median, and by about 0.3 e at most, in perchlorates, where our DFT code's match a calculation with all the electrons."}, "notes": ["Sites are numbered by element in the order of the structure's list, and are given only where an element's atoms differ by 0.05 e or more.", "A Bader charge is not an oxidation state: in a salt it's usually smaller, and in an alloy it also counts how the atoms share the space.", "Our own script averages the atoms' charges, and gives any maximum of the density on a bond between two like atoms of a non-metal or metalloid to those atoms.", "Electrons between the atoms, as in an electride, count as an atom's unless the density has a maximum there.", "The remaining notes are on the crystal's structure and ground state.", "r²SCAN can give a metal moments that are too large, or that the real one lacks, and can choose the wrong order."], "caution": "The crystal's structure or ground state is in some doubt; see the notes after the results.", "structure": {"cell": {"a": 5.959, "b": 3.601, "c": 10.199, "beta": 90.16}, "sites": [["V", "2e", 0.0204, 0.25, 0.2103], ["V", "2e", 0.5289, 0.25, 0.1216], ["V", "2e", 0.6569, 0.25, 0.4186], ["Ni", "2e", 0.0049, 0.25, 0.5887], ["Ni", "2e", 0.1436, 0.25, 0.9609], ["Ni", "2e", 0.6396, 0.25, 0.7027], ["Si", "2e", 0.2433, 0.25, 0.4153], ["Si", "2e", 0.2705, 0.25, 0.7492], ["Si", "2e", 0.7618, 0.25, 0.9161]], "relaxed_in": "r²SCAN", "starting_structure": "a calculated one from the Alexandria database"}, "values": {"mean_charges_e": {"V": 1.08, "Ni": -0.68, "Si": -0.4}, "charges_of_unlike_sites_e": {"V1": 1.11, "V2": 1.06, "V3": 1.07, "Ni1": -0.62, "Ni2": -0.69, "Ni3": -0.72, "Si1": -0.25, "Si2": -0.57, "Si3": -0.39}, "mean_basin_volumes_Å3": {"V": 10.2, "Ni": 12.5, "Si": 13.8}}, "ground_state": {"method": "r²SCAN", "program": "our DFT code", "energy_above_hull_meV_per_atom": 12, "magnetic_order": "antiferromagnetic"}, "notes_on_the_results": {"notes": ["The remaining notes are on the crystal's structure and ground state.", "The crystal lies 12 meV per atom above another structure of this formula, one from the Materials Project in space group Pnma.", "In its magnetic order, a distortion shifts atoms by up to 0.01 Å, which is averaged out in the structure that is given."]}, "run_times": {"this_property": ["Our DFT code, r²SCAN single point with Bader charges (36 atoms, 240 k-points, spin-polarised): 11 min on 16 vCPUs (Intel Xeon)."]}}